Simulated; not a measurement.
{"formula": "Ba2EuNbO6", "space_group": "C2/c", "property": "electronic permittivity and Born charges", "method": {"name": "HSE06 perturbation theory, with the ions held, on the structure from r²SCAN, in its magnetic order and averaged over that order's domains", "program": "dft", "known_error": "In our tests of HSE06 on 15 magnetic insulators, beside four in which it gave no value or didn't finish, the electronic permittivity was typically 6% from the measured one, and no crystal's mean error was much over 10%, except in two compounds of Eu, whose values were 20 and 51% too high."}, "notes": ["The indices and the reflectance, at normal incidence, hold well below the gap and above the vibrations, and the polarisability is by Clausius and Mossotti's relation. A single permittivity is a mean over directions, and the single index and the reflectance follow from the mean electronic permittivity. The principal indices are listed lowest first, and the birefringence is their spread.", "Tensors have x along a and y in the plane of a and b, and a Born tensor is that of the atom at its site's listed position, with a row for each direction of the field. An element's sites are numbered in the structure's order.", "The structure's stability wasn't tested in HSE06.", "The remaining notes are on the crystal's structure and ground state.", "The crystal's structure is within 0.1 Å of space group C2/m.", "r²SCAN puts Eu's filled 4f levels too high, which narrows the gap of a compound of divalent Eu or closes it, and its volume can be 5% too small. It also binds trivalent Eu too weakly, by about 0.6 eV for each Eu atom beyond its usual error, in our test against measurement.", "Beside the open 4f shell of trivalent Ce, Eu or Yb, the gap in r²SCAN usually opens at the 4f levels, and was 4 to 8 times too narrow in our tests on five oxides.", "r²SCAN can choose the wrong magnetic order, or give one to a crystal that really has none."], "caution": "Some of these results are doubtful; see the notes after them.", "values": {"electronic_permittivity": 4.31, "refractive_index": 2.08, "principal_refractive_indices": [2.071, 2.072, 2.085], "birefringence": 0.013, "reflectance_below_the_gap": 0.122, "electronic_polarisability_Å3_per_formula_unit": 19.4, "electronic_permittivity_tensor": [[4.31, 0, 0.03], [0, 4.29, 0], [0.03, 0, 4.32]], "born_charges_e": [{"site": "Ba", "mean": 2.71, "tensor": [[2.7, 0.01, 0.1], [0.01, 2.7, 0.01], [0.04, 0.01, 2.73]]}, {"site": "Eu", "mean": 4.75, "tensor": [[4.82, 0.04, -0.19], [0.03, 4.66, -0.02], [0.33, -0.02, 4.77]]}, {"site": "Nb", "mean": 6.97, "tensor": [[6.95, 0, 0.06], [0, 6.94, 0], [-0.11, 0, 7.02]]}, {"site": "O1", "mean": -2.86, "tensor": [[-2.29, 0.7, -0.62], [0.73, -3.32, 1.23], [-0.67, 1.21, -2.97]]}, {"site": "O2", "mean": -2.85, "tensor": [[-2.27, -0.72, -0.63], [-0.74, -3.33, -1.23], [-0.67, -1.22, -2.97]]}, {"site": "O3", "mean": -2.86, "tensor": [[-4.04, -0.01, 1.22], [0, -1.85, -0.01], [1.18, 0, -2.69]]}]}, "structure": {"cell": {"a": 10.459, "b": 6, "c": 10.416, "beta": 108.93}, "sites": [["Ba", "8f", 0.1231, 0.2493, 0.6243], ["Eu", "4c", 0.25, 0.25, 0], ["Nb", "4e", 0, 0.249, 0.25], ["O", "8f", 0.1007, 0.0141, 0.3802], ["O", "8f", 0.1019, 0.484, 0.3788], ["O", "8f", 0.1428, 0.2468, 0.1606]], "relaxed_in": "r²SCAN", "starting_structure": "a calculated one from the Materials Project"}, "ground_state": {"method": "r²SCAN", "program": "dft", "energy_above_hull_meV_per_atom": 0, "magnetic_order": "ferromagnetic", "kind_of_order_is_decided_in_this_method": false}, "notes_on_the_results": {"notes": ["Where the gap without exact exchange is narrow or closed, as it is here, HSE06's electronic permittivity can be far off.", "The remaining notes are on the crystal's structure and ground state.", "The crystal's relaxation began in space group I4/m with 10 atoms in the primitive cell, and didn't keep that symmetry.", "Its Eu has a moment of about 6 μB, which marks it as trivalent, or nearly so. The real trivalent ion has no moment in its ground state, since its orbital moment, which is left out here, cancels its spin. r²SCAN also puts its one empty majority-spin 4f level at or just above the Fermi level, which closes any real gap or makes it far too narrow."]}, "run_times": {"this_property": ["HSE06 single point (20 atoms, 32 k-points, spin-polarised): 4.4 min on 16 vCPUs (Intel Xeon).", "HSE06 DFPT permittivity and Born charges with their ground state (20 atoms, 32 k-points, further k-points of its own for the field's response, spin-polarised): 10 min on 32 vCPUs (AMD EPYC).", "Together these used 6.8 vCPU-hours."]}}